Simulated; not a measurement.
{"formula": "Na2CdSnS4", "space_group": "I-4", "property": "the gap in a hybrid made for molecules, with unscreened exchange at long range", "method": {"name": "a long-range corrected hybrid, starting from the crystal as relaxed in r²SCAN+rVV10", "program": "dft", "settings": {"hybrid": "LC-wPBE"}, "run_in": "LC-ωPBE", "as_run": ["The DFT code calculated the crystal as relaxed in r²SCAN+rVV10, with no atom moved, in LC-ωPBE, which has no exact exchange at short range and 100% at long range, on PBE."], "in_general": "CAM-B3LYP (Yanai et al., 2004) and LC-ωPBE (Vydrov and Scuseria, 2006) lack a crystal's screening. Spin–orbit coupling and zero-point motion are left out. Allowing for those, in our tests CAM-B3LYP's gaps were 1 to 3 eV too wide in semiconductors and main-group oxides, and LC-ωPBE's 4 to 5, reaching 5 and 7 with partly filled d shells. CAM-B3LYP was within about 1 eV in alkali halides and alkaline-earth fluorides. The DFT code gives the levels and the moments. Our own scripts find the band edges, taking levels between the k-mesh's points from a like hybrid of shorter range."}, "notes": ["The DFT code calculated the crystal as relaxed in r²SCAN+rVV10, with no atom moved, in LC-ωPBE, which has no exact exchange at short range and 100% at long range, on PBE."], "structure": {"cell": {"a": 6.538, "c": 9.685}, "sites": [["Na", "2a", 0, 0, 0], ["Na", "2c", 0, 0.5, 0.25], ["Cd", "2b", 0, 0, 0.5], ["Sn", "2d", 0, 0.5, 0.75], ["S", "8g", 0.2122, 0.2657, 0.6243]], "relaxed_in": "r²SCAN+rVV10", "starting_structure": "a calculated one from the Materials Project"}, "values": {"band_gap_by_LC-ωPBE_in_eV": 7.91}, "notes_on_the_results": {"notes": ["Band gap (LC-ωPBE): 7.91 eV, direct, at Γ. r²SCAN+rVV10's own gap is 2.37 eV, and direct."]}, "run_times": {"this_calculation": ["LC-ωPBE single point (8 atoms, 48 k-points): 65 s on 16 vCPUs (Intel Xeon).", "The DFT code, double-range-separated hybrid single point with band energies (8 atoms, 48 k-points, bands at 3 k-points): 76 s on 16 vCPUs (Intel Xeon).", "Together these used 38 vCPU-minutes."]}}